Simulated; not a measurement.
{"series": "Selective deposition: MoO₂Cl₂ [dichlorodioxomolybdenum] on a layer of each inhibitor on bare tetragonal W₂N(001), of the β-Mo₂N type", "what_changes": "the inhibitor", "about": "These values are gathered from the members' own records, and the series may have further members that aren't given here. A pair of members is compared in the methods that have both. The methods disagree on it if two put it in opposite orders, each by more than any stated margin, and it's otherwise too close to tell if one is within that margin. Signs are counted likewise. A percentage is null where the mean size is within the margin. Agreement between methods doesn't show that they're right.", "quantities": [{"quantity": "the whole precursor's adsorption energy on the full layer, in eV", "methods_and_checks": ["Plane-wave PAW DFT on slabs in the DFT code. Learned potentials proposed the structures, r²SCAN+rVV10 converged them, and any other method is a single point on those. Energies have no zero-point terms. Each member has the fastest of its searched reactions, by transition-state theory at 250 °C and 10 Pa, so the sort can change along the series. A product can fall back until its by-product leaves, or until a further step uses it up, which is assumed to take a second. An H atom that splits off an arriving molecule on a metal is assumed not to return. The layer is one packing in a small periodic cell, on an ideal slab, and a missing molecule repeats in every cell. A real layer has a range of gaps, and boundaries and dirt, and can spread aside to make room. A co-reactant can also change it, as by hydrolysing a silane's remaining ligands. So these numbers don't say whether a real film grows. No barrier in a layer has been checked against a measurement. Forty cases on layers were searched again, from another seed and with twice the effort. In r²SCAN+rVV10, 76 bound states moved by 0.06 eV on average (5% of the binding), and three were lower by 0.2 to 0.9 eV. 126 reactions' tops moved by 0.15 eV (13% of their mean distance from the gas's level): 12 were lower by 0.2 to 1.3 eV, and 14 higher by 0.2 to 1.0. So the fastest rate at 250 °C moved over a hundredfold on 17 of 75 faces. Both searches share their potentials and their rules for sites, and can miss the same path. These are calculated steps on ideal slabs, and no forecast of whether or where a film grows, even where the methods agree. A rule that we built on such steps called 22 of 50 published cases of selective deposition rightly (44%), where always saying “no selectivity” gets 25."], "members": [{"member": "SiMe₃(NMe₂) [(dimethylamino)trimethylsilane]", "r²SCAN+rVV10": -6.29, "rev-vdW-DF2": -5.39, "optB88-vdW": -5.48}, {"member": "aniline", "r²SCAN+rVV10": -1.34, "rev-vdW-DF2": -0.85, "optB88-vdW": -1.05}], "agreement": {"margin": 0.1, "all methods": {"on_each_member's_sign": {"agree": 2, "disagree": 0}, "on_each_pair's_order": {"agree": 1, "disagree": 0}}, "rev-vdW-DF2 against r²SCAN+rVV10": {"on_each_member's_sign": {"agree": 2, "disagree": 0}, "on_each_pair's_order": {"agree": 1, "disagree": 0}, "mean_difference": 0.695, "mean_absolute_difference_as_percent_of_the_mean_size": 18.2, "mean_absolute_difference_in_changes_between_members_as_percent_of_their_mean_size": 8.3}, "optB88-vdW against r²SCAN+rVV10": {"on_each_member's_sign": {"agree": 2, "disagree": 0}, "on_each_pair's_order": {"agree": 1, "disagree": 0}, "mean_difference": 0.55, "mean_absolute_difference_as_percent_of_the_mean_size": 14.4, "mean_absolute_difference_in_changes_between_members_as_percent_of_their_mean_size": 10.5}}}, {"quantity": "the energy of the fastest reaction's top on the full layer, from the reactants, in eV", "methods_and_checks": ["Plane-wave PAW DFT on slabs in the DFT code. Learned potentials proposed the structures, r²SCAN+rVV10 converged them, and any other method is a single point on those. Energies have no zero-point terms. Each member has the fastest of its searched reactions, by transition-state theory at 250 °C and 10 Pa, so the sort can change along the series. A product can fall back until its by-product leaves, or until a further step uses it up, which is assumed to take a second. An H atom that splits off an arriving molecule on a metal is assumed not to return. The layer is one packing in a small periodic cell, on an ideal slab, and a missing molecule repeats in every cell. A real layer has a range of gaps, and boundaries and dirt, and can spread aside to make room. A co-reactant can also change it, as by hydrolysing a silane's remaining ligands. So these numbers don't say whether a real film grows. No barrier in a layer has been checked against a measurement. Forty cases on layers were searched again, from another seed and with twice the effort. In r²SCAN+rVV10, 76 bound states moved by 0.06 eV on average (5% of the binding), and three were lower by 0.2 to 0.9 eV. 126 reactions' tops moved by 0.15 eV (13% of their mean distance from the gas's level): 12 were lower by 0.2 to 1.3 eV, and 14 higher by 0.2 to 1.0. So the fastest rate at 250 °C moved over a hundredfold on 17 of 75 faces. Both searches share their potentials and their rules for sites, and can miss the same path. These are calculated steps on ideal slabs, and no forecast of whether or where a film grows, even where the methods agree. A rule that we built on such steps called 22 of 50 published cases of selective deposition rightly (44%), where always saying “no selectivity” gets 25."], "members": [{"member": "SiMe₃(NMe₂) [(dimethylamino)trimethylsilane]", "note": "MoO₂Cl₂ → MoO₂Cl* + Cl*. Its top is a constrained structure, and no saddle.", "r²SCAN+rVV10": -5.04, "rev-vdW-DF2": -4.27, "optB88-vdW": -4.43}, {"member": "aniline", "note": "[C₆H₅N]H* + MoO₂Cl₂ → [C₆H₅N]MoO₂Cl* + HCl, where the inhibitor's group is in square brackets. Its top is a constrained structure, and no saddle.", "r²SCAN+rVV10": 0.59, "rev-vdW-DF2": 0.73, "optB88-vdW": 0.56}], "agreement": {"margin": 0.1, "all methods": {"on_each_member's_sign": {"agree": 2, "disagree": 0}, "on_each_pair's_order": {"agree": 1, "disagree": 0}}, "rev-vdW-DF2 against r²SCAN+rVV10": {"on_each_member's_sign": {"agree": 2, "disagree": 0}, "on_each_pair's_order": {"agree": 1, "disagree": 0}, "mean_difference": 0.455, "mean_absolute_difference_as_percent_of_the_mean_size": 16.2, "mean_absolute_difference_in_changes_between_members_as_percent_of_their_mean_size": 11.2}, "optB88-vdW against r²SCAN+rVV10": {"on_each_member's_sign": {"agree": 2, "disagree": 0}, "on_each_pair's_order": {"agree": 1, "disagree": 0}, "mean_difference": 0.29, "mean_absolute_difference_as_percent_of_the_mean_size": 11.4, "mean_absolute_difference_in_changes_between_members_as_percent_of_their_mean_size": 11.4}}}, {"quantity": "the whole precursor's adsorption energy on the layer with one molecule missing, in eV", "methods_and_checks": ["Plane-wave PAW DFT on slabs in the DFT code. Learned potentials proposed the structures, r²SCAN+rVV10 converged them, and any other method is a single point on those. Energies have no zero-point terms. Each member has the fastest of its searched reactions, by transition-state theory at 250 °C and 10 Pa, so the sort can change along the series. A product can fall back until its by-product leaves, or until a further step uses it up, which is assumed to take a second. An H atom that splits off an arriving molecule on a metal is assumed not to return. The layer is one packing in a small periodic cell, on an ideal slab, and a missing molecule repeats in every cell. A real layer has a range of gaps, and boundaries and dirt, and can spread aside to make room. A co-reactant can also change it, as by hydrolysing a silane's remaining ligands. So these numbers don't say whether a real film grows. No barrier in a layer has been checked against a measurement. Forty cases on layers were searched again, from another seed and with twice the effort. In r²SCAN+rVV10, 76 bound states moved by 0.06 eV on average (5% of the binding), and three were lower by 0.2 to 0.9 eV. 126 reactions' tops moved by 0.15 eV (13% of their mean distance from the gas's level): 12 were lower by 0.2 to 1.3 eV, and 14 higher by 0.2 to 1.0. So the fastest rate at 250 °C moved over a hundredfold on 17 of 75 faces. Both searches share their potentials and their rules for sites, and can miss the same path. These are calculated steps on ideal slabs, and no forecast of whether or where a film grows, even where the methods agree. A rule that we built on such steps called 22 of 50 published cases of selective deposition rightly (44%), where always saying “no selectivity” gets 25."], "members": [{"member": "SiMe₃(NMe₂) [(dimethylamino)trimethylsilane]", "note": "The full layer's own pose binds less well without the missing molecule.", "r²SCAN+rVV10": -6.07, "rev-vdW-DF2": -5.15, "optB88-vdW": -5.17}, {"member": "aniline", "r²SCAN+rVV10": -6.13, "rev-vdW-DF2": -5.32, "optB88-vdW": -5.4}], "agreement": {"margin": 0.1, "all methods": {"on_each_member's_sign": {"agree": 2, "disagree": 0}, "on_each_pair's_order": {"agree": 0, "disagree": 0, "too_close_to_tell": 1}}, "rev-vdW-DF2 against r²SCAN+rVV10": {"on_each_member's_sign": {"agree": 2, "disagree": 0}, "on_each_pair's_order": {"agree": 0, "disagree": 0, "too_close_to_tell": 1}, "mean_difference": 0.865, "mean_absolute_difference_as_percent_of_the_mean_size": 14.2, "mean_absolute_difference_in_changes_between_members_as_percent_of_their_mean_size": null}, "optB88-vdW against r²SCAN+rVV10": {"on_each_member's_sign": {"agree": 2, "disagree": 0}, "on_each_pair's_order": {"agree": 0, "disagree": 0, "too_close_to_tell": 1}, "mean_difference": 0.815, "mean_absolute_difference_as_percent_of_the_mean_size": 13.4, "mean_absolute_difference_in_changes_between_members_as_percent_of_their_mean_size": null}}}]}